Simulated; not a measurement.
{"formula": "C15H14CuIN6O2", "space_group": "P-1", "property": "electric field gradients and quadrupole couplings", "method": {"name": "r²SCAN+rVV10", "program": "dft", "known_error": "In our tests on 74 crystals, 83 quadrupole couplings of various elements lay typically 10% from the measured ones, and within 25% four times in five, though small ones can be far off."}, "notes": ["The gradients are for atoms at rest. Vzz is the tensor's principal value of largest size. A coupling is the size of eQVzz/h, for the isotope's tabulated quadrupole moment Q (Stone, IAEA, INDC(NDS)-0833, 2021). A site's number counts its element's sites in the structure's order.", "Spin–orbit coupling is left out, which can move the gradients at and beside I. In our tests it moved some heavy elements' by next to nothing, and Bi's in Bi₂Se₃ by over half.", "Our tests had no ²H, and no ¹⁴N in a molecule. Where water or a CH₃, NH₃ or NH₄ group turns, a measured coupling is an average, and can be far smaller.", "The remaining notes are on the crystal's structure and ground state.", "r²SCAN+rVV10 puts Cu's and Ag's filled d levels too high, so such a compound's gap is typically 0.6 to 1.1 eV too narrow, and can close."], "caution": "Some of these results are doubtful; see the notes after them.", "values": {"sites": {"Cu": {"Vzz_1e21_V_per_m2": -4.5, "asymmetry": 0.91, "Vzz_axis": "at 32° to its shortest bond (to N)", "isotope": "63Cu", "quadrupole_coupling_size_MHz": 23.9, "highest_NQR_line_MHz": 13.5}, "C1": {"Vzz_1e21_V_per_m2": -2.14, "asymmetry": 0.22}, "C2": {"Vzz_1e21_V_per_m2": -2.83, "asymmetry": 0.23}, "C3": {"Vzz_1e21_V_per_m2": 5.32, "asymmetry": 0.2}, "C4": {"Vzz_1e21_V_per_m2": 0.88, "asymmetry": 0.85}, "C5": {"Vzz_1e21_V_per_m2": 3.04, "asymmetry": 0.33}, "C6": {"Vzz_1e21_V_per_m2": 2.34, "asymmetry": 0.62}, "C7": {"Vzz_1e21_V_per_m2": 5.03, "asymmetry": 0.08}, "C8": {"Vzz_1e21_V_per_m2": 2.93, "asymmetry": 0.06}, "C9": {"Vzz_1e21_V_per_m2": 2.27, "asymmetry": 0.6}, "C10": {"Vzz_1e21_V_per_m2": 2.71, "asymmetry": 0.12}, "C11": {"Vzz_1e21_V_per_m2": 3.13, "asymmetry": 0.08}, "C12": {"Vzz_1e21_V_per_m2": 2.75, "asymmetry": 0.1}, "C13": {"Vzz_1e21_V_per_m2": -2.08, "asymmetry": 0.22}, "C14": {"Vzz_1e21_V_per_m2": 2.78, "asymmetry": 0.3}, "C15": {"Vzz_1e21_V_per_m2": -2.74, "asymmetry": 0.32}, "O1": {"Vzz_1e21_V_per_m2": 25.0, "asymmetry": 0.96, "isotope": "17O", "quadrupole_coupling_size_MHz": 15.5, "highest_NQR_line_MHz": 4.11}, "O2": {"Vzz_1e21_V_per_m2": 24.7, "asymmetry": 0.98, "isotope": "17O", "quadrupole_coupling_size_MHz": 15.3, "highest_NQR_line_MHz": 4.06}, "N1": {"Vzz_1e21_V_per_m2": -10.2, "asymmetry": 0.6, "isotope": "14N", "quadrupole_coupling_size_MHz": 5.06, "highest_NQR_line_MHz": 4.55}, "N2": {"Vzz_1e21_V_per_m2": -6.53, "asymmetry": 0.74, "isotope": "14N", "quadrupole_coupling_size_MHz": 3.23, "highest_NQR_line_MHz": 3.02}, "N3": {"Vzz_1e21_V_per_m2": -8.53, "asymmetry": 0.83, "isotope": "14N", "quadrupole_coupling_size_MHz": 4.21, "highest_NQR_line_MHz": 4.04}, "N4": {"Vzz_1e21_V_per_m2": -6.29, "asymmetry": 0.83, "isotope": "14N", "quadrupole_coupling_size_MHz": 3.11, "highest_NQR_line_MHz": 2.98}, "N5": {"Vzz_1e21_V_per_m2": -8.52, "asymmetry": 0.83, "isotope": "14N", "quadrupole_coupling_size_MHz": 4.21, "highest_NQR_line_MHz": 4.03}, "N6": {"Vzz_1e21_V_per_m2": -10.3, "asymmetry": 0.61, "isotope": "14N", "quadrupole_coupling_size_MHz": 5.11, "highest_NQR_line_MHz": 4.61}, "H1": {"Vzz_1e21_V_per_m2": 2.59, "asymmetry": 0.07, "isotope": "2H", "quadrupole_coupling_size_MHz": 0.179, "highest_NQR_line_MHz": 0.138}, "H2": {"Vzz_1e21_V_per_m2": 2.7, "asymmetry": 0.03, "isotope": "2H", "quadrupole_coupling_size_MHz": 0.187, "highest_NQR_line_MHz": 0.141}, "H3": {"Vzz_1e21_V_per_m2": 2.87, "asymmetry": 0.07, "isotope": "2H", "quadrupole_coupling_size_MHz": 0.198, "highest_NQR_line_MHz": 0.152}, "H4": {"Vzz_1e21_V_per_m2": 2.66, "asymmetry": 0.09, "isotope": "2H", "quadrupole_coupling_size_MHz": 0.184, "highest_NQR_line_MHz": 0.142}, "H5": {"Vzz_1e21_V_per_m2": 2.82, "asymmetry": 0.08, "isotope": "2H", "quadrupole_coupling_size_MHz": 0.195, "highest_NQR_line_MHz": 0.15}, "H6": {"Vzz_1e21_V_per_m2": 2.66, "asymmetry": 0.09, "isotope": "2H", "quadrupole_coupling_size_MHz": 0.184, "highest_NQR_line_MHz": 0.142}, "H7": {"Vzz_1e21_V_per_m2": 2.86, "asymmetry": 0.05, "isotope": "2H", "quadrupole_coupling_size_MHz": 0.197, "highest_NQR_line_MHz": 0.15}, "H8": {"Vzz_1e21_V_per_m2": 2.84, "asymmetry": 0.06, "isotope": "2H", "quadrupole_coupling_size_MHz": 0.196, "highest_NQR_line_MHz": 0.15}, "H9": {"Vzz_1e21_V_per_m2": 2.71, "asymmetry": 0.03, "isotope": "2H", "quadrupole_coupling_size_MHz": 0.188, "highest_NQR_line_MHz": 0.142}, "H10": {"Vzz_1e21_V_per_m2": 2.69, "asymmetry": 0.07, "isotope": "2H", "quadrupole_coupling_size_MHz": 0.186, "highest_NQR_line_MHz": 0.142}, "H11": {"Vzz_1e21_V_per_m2": 2.89, "asymmetry": 0.06, "isotope": "2H", "quadrupole_coupling_size_MHz": 0.2, "highest_NQR_line_MHz": 0.153}, "H12": {"Vzz_1e21_V_per_m2": 2.9, "asymmetry": 0.07, "isotope": "2H", "quadrupole_coupling_size_MHz": 0.201, "highest_NQR_line_MHz": 0.154}, "H13": {"Vzz_1e21_V_per_m2": 2.95, "asymmetry": 0.06, "isotope": "2H", "quadrupole_coupling_size_MHz": 0.204, "highest_NQR_line_MHz": 0.156}, "H14": {"Vzz_1e21_V_per_m2": 2.8, "asymmetry": 0.06, "isotope": "2H", "quadrupole_coupling_size_MHz": 0.194, "highest_NQR_line_MHz": 0.148}, "I": {"Vzz_1e21_V_per_m2": 24.6, "asymmetry": 0.73, "isotope": "127I", "quadrupole_coupling_size_MHz": 409, "highest_NQR_line_MHz": 113}}}, "structure": {"cell": {"a": 9.553, "b": 9.859, "c": 10.124, "alpha": 101.79, "beta": 96.07, "gamma": 116}, "sites": [["Cu", "2i", 0.0997, 0.1463, 0.103], ["C", "2i", 0.13, 0.7169, 0.9163], ["C", "2i", 0.1443, 0.5849, 0.8512], ["C", "2i", 0.1623, 0.7676, 0.3492], ["C", "2i", 0.22, 0.8783, 0.4933], ["C", "2i", 0.2526, 0.8388, 0.0226], ["C", "2i", 0.2774, 0.5654, 0.8891], ["C", "2i", 0.2864, 0.8202, 0.5981], ["C", "2i", 0.3104, 0.3285, 0.5847], ["C", "2i", 0.3128, 0.4606, 0.5563], ["C", "2i", 0.387, 0.8228, 0.0577], ["C", "2i", 0.3993, 0.6888, 0.9923], ["C", "2i", 0.4337, 0.338, 0.6825], ["C", "2i", 0.4298, 0.3857, 0.2742], ["C", "2i", 0.4355, 0.5204, 0.2455], ["C", "2i", 0.4452, 0.6029, 0.6303], ["O", "2i", 0.0267, 0.6241, 0.357], ["O", "2i", 0.4234, 0.8124, 0.5523], ["N", "2i", 0.0079, 0.501, 0.7506], ["N", "2i", 0.0121, 0.2979, 0.1487], ["N", "2i", 0.0823, 0.427, 0.251], ["N", "2i", 0.316, 0.2301, 0.2247], ["N", "2i", 0.365, 0.1459, 0.2816], ["N", "2i", 0.4924, 0.7556, 0.6344], ["H", "2i", 0.1209, 0.8141, 0.2737], ["H", "2i", 0.1224, 0.8955, 0.5273], ["H", "2i", 0.2107, 0.214, 0.5305], ["H", "2i", 0.2002, 0.7025, 0.5993], ["H", "2i", 0.22, 0.4539, 0.4799], ["H", "2i", 0.2532, 0.7373, 0.3176], ["H", "2i", 0.2422, 0.941, 0.0723], ["H", "2i", 0.2845, 0.4612, 0.8395], ["H", "2i", 0.3118, 0.9924, 0.4898], ["H", "2i", 0.3262, 0.9006, 0.7022], ["H", "2i", 0.3411, 0.5126, 0.1703], ["H", "2i", 0.4238, 0.2305, 0.7021], ["H", "2i", 0.4876, 0.9165, 0.1367], ["H", "2i", 0.5089, 0.6841, 0.0237], ["I", "2i", 0.1161, 0.1013, 0.8408]], "relaxed_in": "r²SCAN+rVV10", "starting_structure": "a measured one from the Crystallography Open Database"}, "ground_state": {"method": "r²SCAN+rVV10", "program": "dft", "energy_above_hull_meV_per_atom": 370, "magnetic_order": "none"}, "notes_on_the_results": {"notes": ["By Löwdin's projections, Cu's d orbitals hold 9.80 electrons, and dxy + dx²−y² − (dxz + dyz)/2 − dz² is +0.02, with z along the axis of Vzz. These counts move charge from anions to cations, so they compare only between sites with like neighbours, and to about 0.03 electron. A positive imbalance makes Vzz more positive, but uneven p orbitals, which aren't counted, often outweigh it.", "Where the asymmetry is near 1, Vzz's sign and axis say little.", "The remaining notes are on the crystal's structure and ground state.", "Its volume ends 7% smaller than in the measured structure from which it began. The calculation leaves out thermal and zero-point expansion."]}, "run_times": {"this_property": ["r²SCAN+rVV10 single point with electric field gradients (78 atoms, 60 k-points): 72 s on 16 vCPUs (Intel Xeon).", "r²SCAN+rVV10 single point (78 atoms, 60 k-points): 80 s on 16 vCPUs (AMD EPYC).", "Together these used 41 vCPU-minutes."]}}